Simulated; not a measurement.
{"formula": "Sr2AgAs", "space_group": "Fm-3m", "property": "refractive index and optical absorption", "method": {"name": "r²SCAN+rVV10 by independent particles, moved to HSE06's gap, without excitons, local fields, phonons or spin–orbit coupling", "program": "dft", "known_error": "In our tests on 54 crystals with direct gaps over 1.2 eV, it missed the refractive index measured below the gap by 3% on average, while Abbe numbers were about a quarter too high, and absorption near the edge was often only half the measured."}, "notes": ["The onsets share the error of HSE06's gap. In our tests on 80 compounds of Cu or Ag, HSE06 missed the measured gap by 0.35 eV on average, and was usually too narrow."], "caution": "Some of these results are doubtful; see the notes after them.", "values": {"refractive_index_at_long_wavelengths": 5.45, "electronic_permittivity": 29.7, "refractive_index_at_589_nm": 2.4, "abbe_number": null, "onset_of_direct_absorption_at_1_per_μm_eV": 0.63, "onset_above_band_gap_eV": 0.38, "onset_of_direct_absorption_at_10_per_μm_eV": 0.76, "direct_absorption_at_589_nm_per_μm": 28, "efficiency_of_an_ideal_solar_cell_0.5_μm_thick_by_direct_absorption_percent": 2.6}, "structure": {"cell": {"a": 7.607}, "sites": [["Sr", "8c", 0.25, 0.25, 0.25], ["Ag", "4a", 0, 0, 0], ["As", "4b", 0.5, 0.5, 0.5]], "relaxed_in": "r²SCAN+rVV10", "starting_structure": "a calculated one from the Alexandria database"}, "ground_state": {"method": "r²SCAN+rVV10", "program": "dft", "energy_above_hull_meV_per_atom": 122, "magnetic_order": "none"}, "notes_on_the_results": {"notes": ["Every transition is moved down by 0.08 eV, which makes the least direct gap 0.54 eV, as in HSE06. The band gap in HSE06 is 0.25 eV, and without phonons nothing is absorbed between the two.", "The transition across r²SCAN+rVV10's least direct gap, at L, is weak: its Kane energy 2|p|²/m is 0.19 eV, as a mean over polarisations. The first transition at that point whose mean Kane energy is 1 eV or more lies 0.10 eV higher.", "Up to 8 eV, the mean ε₂, smoothed by 0.1 eV, has peaks of 62 at 0.9 eV, 17 at 2.7 eV, 4.3 at 5.0 eV and 6.0 at 6.3 eV.", "Light of 589 nm lies above the direct gap, so the index there is the real part of a complex one, which we haven't tested and which can change fast with the wavelength. The index rises by 2.0359 from 656 to 486 nm, for an Abbe number of 0.7, which doesn't count, since the crystal absorbs at or near those wavelengths.", "Sunlight (AM1.5G) offers 69.0 mA/cm² above the band gap of 0.25 eV, of which a film 500 nm thick on a mirror, with no reflection at its front, absorbs 62.0 by direct transitions. With only the radiative loss of a perfect absorber with that gap, a film's efficiency would be 2.6%.", "The remaining notes are on the crystal's structure and ground state.", "In r²SCAN+rVV10, a gap as narrow as this crystal's is often half the real one, or less."]}, "run_times": {"this_property": ["HSE06 single point with band energies, 2 runs (4 atoms, 5×5×5 k-mesh, bands at 3 k-points): 11 to 18 s each on 16 vCPUs (Intel Xeon).", "r²SCAN+rVV10 single point with independent-particle optics (4 atoms, 7×7×7 k-mesh, 58 bands, k·p interpolation between the k-points): 15 s on 4 vCPUs (Intel Xeon).", "r²SCAN+rVV10 single point with independent-particle optics (4 atoms, 7×7×7 k-mesh, 1 k-point for the optics, 17 empty bands): 17 s on 4 vCPUs (Intel Xeon).", "Together these used 9.9 vCPU-minutes."]}}